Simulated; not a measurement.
{"formula": "Rb3NbF7", "space_group": "Cm", "property": "refractive index and optical absorption", "method": {"name": "r²SCAN by independent particles, moved to HSE06's gap, without excitons, local fields, phonons or spin–orbit coupling", "program": "dft", "known_error": "We have no test on magnets, and in our tests on 54 other crystals with direct gaps over 1.2 eV, it missed the refractive index measured below the gap by 3% on average."}, "notes": ["The onsets share the error of HSE06's gap. In our one test on a magnet of a 4d or 5d metal HSE06's gap was about 2 eV wider than the measured one, and in 44 magnetic insulators of 3d metals it missed by 0.7 eV on average.", "Coordinates of k are in the reciprocal axes of the conventional cell.", "The remaining notes are on the crystal's structure and ground state.", "r²SCAN can choose the wrong magnetic order, or give one to a crystal that really has none."], "caution": "Some of these results are doubtful; see the notes after them.", "structure": {"cell": {"a": 8.796, "b": 8.49, "c": 6.989, "beta": 124.41}, "sites": [["Rb", "2a", 0, 0, 0], ["Rb", "4b", 0.006, 0.2639, 0.5051], ["Nb", "2a", 0.4573, 0, 0.9703], ["F", "2a", 0.1727, 0, 0.7625], ["F", "2a", 0.3669, 0, 0.1831], ["F", "2a", 0.6288, 0, 0.8623], ["F", "4b", 0.135, 0.3372, 0.2052], ["F", "4b", 0.3817, 0.2082, 0.7853]], "relaxed_in": "r²SCAN", "starting_structure": "a calculated one from the Alexandria database"}, "values": {"refractive_index_at_long_wavelengths": 1.45, "electronic_permittivity": 2.12, "refractive_index_at_589_nm": 1.47, "refractive_index_at_589_nm_by_polarisation": {"at 5° from a": 1.46, "along b": 1.47, "nearly perpendicular to the ab plane": 1.47}, "birefringence_at_long_wavelengths": 0.007, "birefringence_at_589_nm": 0.011, "abbe_number": null, "onset_of_direct_absorption_at_1_per_μm_eV": 4.66, "onset_above_band_gap_eV": 2.47, "onset_of_direct_absorption_at_10_per_μm_eV": 7.92, "direct_absorption_at_589_nm_per_μm": 0, "efficiency_of_an_ideal_solar_cell_0.5_μm_thick_by_direct_absorption_percent": 0.7}, "ground_state": {"method": "r²SCAN", "program": "dft", "energy_above_hull_meV_per_atom": 21, "magnetic_order": "ferromagnetic", "kind_of_order_is_decided_in_this_method": false}, "notes_on_the_results": {"notes": ["Every transition is moved up by 1.59 eV, which makes the least direct gap 2.19 eV, as in HSE06. That is also its band gap.", "The transition across r²SCAN's least direct gap, at the zone-boundary point k = (0.5, 0.5, −0.5), is forbidden or nearly so: its Kane energy 2|p|²/m is under 0.01 eV. No transition at that point up to 3.0 eV higher has a mean Kane energy of 1 eV.", "Direct absorption that is under 1 per μm, but can still matter in a thick piece, begins at the least direct gap of 2.19 eV.", "Some polarisation reaches 1 per μm at 4.54 eV, but from 5.12 to 5.95 eV none does, and only at 7.67 eV do they all. The first polarisation lies at 9° from c and the last at 49° from a, 67° apart. In between, the strongest absorption falls back to 0.00 per μm, at 4.86 eV.", "Up to 9 eV, the mean ε₂, smoothed by 0.1 eV, has a peak of 0.97 at 8.5 eV.", "The mean index rises by 0.0036 from 656 to 486 nm, for an Abbe number of 131.5, which doesn't count, since the crystal absorbs at or near those wavelengths.", "Sunlight (AM1.5G) offers 10.8 mA/cm² above the band gap of 2.19 eV, of which a film 500 nm thick on a mirror, with no reflection at its front, absorbs 0.4. With only the radiative loss of a perfect absorber with that gap, a film's efficiency would be 0.7%. That is as uncertain as the absorption near the edge.", "The shift exceeds the gap that it corrects, so the strength of the absorption near the edge is uncertain. Where that absorption is strong, the index is uncertain too, even at long wavelengths. In a magnet one shift for all transitions is crude, and those within an ion's own shell, which colour many such crystals, are missing.", "A weaker band lies below the main absorption, and the onset at 1 per μm may be either's.", "The remaining notes are on the crystal's structure and ground state.", "The magnetic order is undecided, since the lowest states are too close to rank with confidence.", "Without a U, the gap in r²SCAN of a compound with moments on an open d shell can be several times too narrow."]}, "run_times": {"this_property": ["HSE06 single point with band energies (11 atoms, 32 k-points, bands at 3 k-points, spin-polarised): 18 s on 16 vCPUs (AMD EPYC).", "r²SCAN single point with independent-particle optics (11 atoms, 180 k-points, 93 bands, k·p interpolation between the k-points, spin-polarised): 34 s on 16 vCPUs (AMD EPYC).", "r²SCAN single point with independent-particle optics (11 atoms, 180 k-points, 1 k-point for the optics, 21 empty bands, spin-polarised): 28 s on 16 vCPUs (AMD EPYC).", "Together these used 21 vCPU-minutes."]}}